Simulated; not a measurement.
{"formula": "CoP2O6", "space_group": "C2/c", "property": "surface energy and band edges", "of": {"face": "(1 0 0)", "termination": "O (out of PO), with half a plane of Co at 0.51 Å, O at 0.69 Å, P (out of PO) at 1.06 Å and O at 1.64 Å beneath it as cut"}, "method": {"name": "r²SCAN+U (U = 2.3 eV on Co) on a slab", "program": "dft", "known_error": "Magnets with a gap are untested, and on ten faces of other crystals ionisation energies were on average 0.8 eV too low in r²SCAN and 0.4 eV off in HSE06, and up to 1.7 and 1.1 too low. No slab in those tests had a U."}, "notes": ["The slab was started in the crystal's magnetic order, and no other was tried at the face.", "The band edges are the crystal's own, and leave out the face's states in the gap.", "The moments are sizes, for each element's outermost atoms, however deep those lie. Each is within a sphere whose radius is about 0.4 of its atom's shortest bond, so a change in that bond at the face changes the value by that alone.", "The cut isn't flat, but goes round some atoms.", "The cut breaks 12.1 Co–O (2.03 to 2.13 Å) bonds per nm², for the two new faces together.", "The slab is bare and stoichiometric. A learned potential (PET-OMat) chose its cut and starting positions, from which r²SCAN+U relaxed it, with its middle held. A reconstruction may have been missed.", "The remaining notes are on the crystal's structure and ground state.", "In our tests on oxides, the gap in r²SCAN with a U missed measured ones by 0.5 eV on average, and was about as often too wide as too narrow.", "r²SCAN+U can choose the wrong magnetic order, or give one to a crystal that really has none."], "caution": "Some of these results are doubtful; see the notes after them.", "structure": {"cell": {"a": 11.808, "b": 8.31, "c": 9.961, "beta": 118.6}, "sites": [["Co", "4c", 0.25, 0.25, 0], ["Co", "4e", 0, 0.5527, 0.25], ["P", "8f", 0.009, 0.2372, 0.4764], ["P", "8f", 0.1964, 0.0077, 0.6957], ["O", "8f", 0.0348, 0.3795, 0.408], ["O", "8f", 0.0477, 0.2574, 0.917], ["O", "8f", 0.0793, 0.113, 0.1558], ["O", "8f", 0.1406, 0.1387, 0.5622], ["O", "8f", 0.201, 0.4197, 0.8239], ["O", "8f", 0.2329, 0.0791, 0.846]], "relaxed_in": "r²SCAN+U (U = 2.3 eV on Co)", "starting_structure": "a measured one from the Crystallography Open Database", "slab": {"atoms": 108, "thickness_A": 15.6, "surface_cell": {"a": 8.31, "b": 9.96, "gamma": 90.0}}}, "values": {"surface_energy_J_per_m2": 0.8, "ionisation_energy_eV": 8.16, "electron_affinity_eV": 4.48, "gap_at_face_eV": 3.16, "filled_surface_states_above_valence_top_eV": 0.17, "empty_surface_states_below_conduction_bottom_eV": 0.35, "tensile_surface_stress_averaged_over_directions_N_per_m": 0.6, "outer_atoms_move_out_from_slab_middle_A": {"O": {"least": -0.07, "greatest": 0.12}}, "moment_within_spheres_of_topmost_atoms_μB": {"Co": 2.39}, "their_moment_within_spheres_in_the_crystal_μB": {"Co": 2.63}}, "ground_state": {"method": "r²SCAN+U", "program": "dft", "energy_above_hull_meV_per_atom": 0, "magnetic_order": "ferrimagnetic", "kind_of_order_is_decided_in_this_method": false}, "notes_on_the_results": {"notes": ["Those differ slightly, which adds to the error of any difference between the runs, and can by itself fail a check.", "A calculation of the band edges in HSE06 failed.", "In the slab's middle, the orbitals that have a U started from the crystal's own filling. Near its faces they went on from a thinner slab's, which had started from that too. The free atoms were slightly shaken. Some or all of the outer Co ions ended in another filling than the crystal's. The outer ions' other fillings weren't searched, and one may lie lower.", "The remaining notes are on the crystal's structure and ground state.", "The magnetic order is undecided, since the lowest states are too close to rank with confidence."]}, "run_times": {"this_property": ["The learned potential PET-OMat, first guess at the structure, which DFT may not use (36 atoms): 12 s on 4 vCPUs (AMD EPYC).", "The learned potential PET-OMat, screening and relaxations of candidate slabs, 5 runs: from 1.8 min (at most 96 atoms, 1 face) to 13 min (at most 200 atoms, 10 faces) on 16 vCPUs, summing to 30 min.", "r²SCAN+U single point, 15 runs (spin-polarised): from 20 s (36 atoms, 3×3×3 k-mesh) to 6.8 min (108 atoms, 9 k-points, cell with vacuum) on 16 vCPUs, summing to 31 min.", "r²SCAN+U single point (108 atoms, 48 k-points, spin-polarised, cell with vacuum): 28 min on 32 vCPUs (AMD EPYC).", "r²SCAN+U relaxation in a fixed cell, with its SCF unconverged (72 atoms, 6 k-points, spin-polarised, cell with vacuum): 17 min on 16 vCPUs (AMD EPYC).", "r²SCAN+U relaxation in a fixed cell (72 atoms, 6 k-points, spin-polarised, cell with vacuum, 9 steps): 46 min on 32 vCPUs (AMD EPYC).", "r²SCAN+U relaxation in a fixed cell, 7 runs (spin-polarised): from 60 s (36 atoms, 3×3×3 k-mesh, 7 steps) to 6.7 min (108 atoms, 4 k-points, cell with vacuum, 8 steps) on 16 vCPUs (AMD EPYC), summing to 24 min.", "r²SCAN+U single point with band energies, 4 runs (spin-polarised): from 16 s (36 atoms, 16 k-points, bands at 1 k-point) to 8.9 min (108 atoms, 9 k-points, bands at 20 k-points, cell with vacuum) on 16 vCPUs, summing to 14 min.", "HSE06 single point with band energies (36 atoms, 16 k-points, bands at 2 k-points, spin-polarised): 2.0 min on 16 vCPUs (AMD EPYC).", "HSE06 single point (72 atoms, 4 k-points, spin-polarised, cell with vacuum): 2.9 h on 16 vCPUs (AMD EPYC).", "HSE06 single point, unfinished (72 atoms, 4 k-points, spin-polarised, cell with vacuum): 20 h on 16 vCPUs (AMD EPYC).", "Together these used 437 vCPU-hours.", "These runs were for 4 cuts of its faces together."]}}